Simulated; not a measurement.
{"formula": "AgAlO2", "space_group": "P6_3/mmc", "property": "point defect", "of": {"defect": "N on O's site"}, "method": {"name": "HSE06 supercell at one k-point, with the atoms held where r²SCAN left them after a search in PBEsol, and corrected for its size", "program": "VASP 6.6.1, with our DFT code for the band gap and the permittivities, and pydefect 0.10.1 for the correction", "known_error": "Only two deep acceptors' levels were checked, which were 0.06 and 0.13 eV deeper than measured."}, "notes": ["Charges from +1 to −1 were calculated, in a supercell of 96 atoms whose images lie 10.0 Å apart. There, at one mean-value k-point, away from Γ, VASP relaxed six defect structures with PBEsol, and then, with r²SCAN, the best at each charge that the defect held. A relaxation stops, often at its first step in the second functional, once it is predicted to gain under 4 meV more in the first or 8 meV in the second, and that gain is counted. One that runs out of steps may have up to 50 meV left. The size correction (after Kumagai and Oba) uses a static permittivity of 8.1 to 11.0 by axis.", "Only the nearest neighbours are listed, so longer bonds may be left out.", "The remaining notes are on the crystal's structure and ground state.", "r²SCAN puts Cu's and Ag's filled d levels too high, so such a compound's gap is typically 0.8 to 1.5 eV too narrow, and can close."], "caution": "Some of these results are doubtful; see the notes after them.", "structure": {"cell": {"a": 2.88, "c": 12.26}, "sites": [["Ag", "2c", "1/3", "2/3", 0.25], ["Al", "2a", 0, 0, 0], ["O", "4f", "1/3", "2/3", 0.0779]], "relaxed_in": "r²SCAN", "starting_structure": "a measured one from the Crystallography Open Database"}, "values": {"host_band_gap_eV": 2.84, "stable_charges": [0, -1], "transition_levels": [{"charges": "0/-1", "above_valence_band_eV": 0.93, "below_conduction_band_eV": 1.92}]}, "ground_state": {"method": "r²SCAN", "program": "our DFT code", "energy_above_hull_meV_per_atom": 0, "magnetic_order": "none"}, "notes_on_the_results": {"notes": ["VASP then ran HSE06 on three of the defect's structures and on the perfect cell, with the atoms held. Those are the states that were stable in r²SCAN or might become so, and the hybrid hasn't tested any other charge. The valence-band top is the perfect cell's highest level, moved by r²SCAN's step from its k-point to the true top, and the gap of 2.8 eV is HSE06's by our DFT code.", "As the Fermi level rises through the gap, the defect's charge goes from 0 to −1. (0/−1) lies 0.93 eV above the valence-band top and 1.92 eV below the conduction-band bottom. No positive state was found to be stable in the gap.", "Counting from the valence-band top, the study from r²SCAN's energies, in the same gap, has (0/−1) at 1.23 eV.", "At a charge of −1, it has 3 Al at 1.91 Å and 1 Ag at 2.02 Å, where O had 3 Al at 1.92 Å and 1 Ag at 2.11 Å. At a charge of 0, with one unpaired electron and 46% of the atoms' spin on one N and one Ag, it has 3 Al at 1.93 Å and 1 Ag at 2.01 Å, where O had 3 Al at 1.92 Å and 1 Ag at 2.11 Å.", "HSE06 often makes so wide a gap too narrow, by a few tenths of an eV or, in the widest, by over 2 eV, so levels may lie further from one edge or both than is given, and one just inside the true gap may be missed."]}, "run_times": {"this_property": ["Our DFT code, r²SCAN single point (8 atoms, 128 k-points): 5 s on 4 vCPUs (AMD EPYC).", "Our DFT code, HSE06 single point with band energies (8 atoms, 128 k-points, bands at 2 k-points): 14 s on 16 vCPUs (AMD EPYC).", "Our DFT code, r²SCAN single point with band energies (8 atoms, 300 k-points, bands at 4 k-points): 5 s on 4 vCPUs (AMD EPYC).", "Our DFT code, r²SCAN DFPT Γ-point phonons, permittivity and Born charges with their ground state (8 atoms, 300 k-points, further k-points of its own for the field's response): 13 s on 16 vCPUs (AMD EPYC).", "pydefect, finite-size charge corrections, 15 runs: 2 to 3 s each on 4 vCPUs, summing to 37 s.", "Its runs, timed or not, include those on the perfect crystal, and the semilocal search for the defect's structures."]}}